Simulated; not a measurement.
{"formula": "ZnAt2", "space_group": "P4_2/nmc", "property": "refractive index and optical absorption", "method": {"name": "r²SCAN with spin–orbit coupling, by independent particles, with the shift that would give HSE06's gap without the coupling, and without excitons, local fields or phonons", "program": "dft", "known_error": "In our tests it missed 15 measured gaps of compounds of Tl, Pb or Bi by 0.4 eV on average, mostly too low, and eight refractive indices were 4% too high."}, "notes": ["Each transition is smeared by 0.1 eV, which limits how well an onset is placed.", "Local fields would lower the index and the absorption most for light polarised perpendicular to its layers. In our tests on four layered semiconductors, that index less the one within the layers was 0.2 to 0.6 too high, so a large birefringence may be half the real one, and a small one many times too small or of the wrong sign.", "The remaining notes are on the crystal's structure and ground state.", "Nearly all the compounds of At from which the hull is built are copies of like elements' compounds, so a missing competing phase is likelier than usual.", "Spin–orbit coupling, left out unless a result names it, is strong in At. In our r²SCAN tests it raised four astatides' formation energies by 0.2 eV per At atom, lowered KAtF₄'s by as much, and narrowed the astatides' gaps by up to 0.9 eV.", "The gap in r²SCAN+rVV10 is typically 20 to 30% too narrow, by our tests.", "With spin–orbit coupling a gap in r²SCAN+rVV10 is usually too narrow, so it needn't be nearer the real one than the gap without."], "caution": "Some of these results are doubtful; see the notes after them.", "structure": {"origin_choice": 2, "cell": {"a": 4.265, "c": 12.774}, "sites": [["Zn", "2a", 0.75, 0.25, 0.75], ["At", "4d", 0.25, 0.25, 0.1184]], "relaxed_in": "r²SCAN+rVV10", "starting_structure": "a guess, made by putting other elements into another crystal's structure, with its cell estimated from like compounds, by learned potentials and a fit to DFT's volumes"}, "values": {"refractive_index_at_long_wavelengths": 2.45, "electronic_permittivity": 6.0, "refractive_index_at_589_nm": 2.67, "refractive_index_at_589_nm_by_polarisation": {"across c": 2.66, "along c": 2.67}, "birefringence_at_long_wavelengths": 0.008, "birefringence_at_589_nm": 0.004, "abbe_number": null, "onset_of_direct_absorption_at_1_per_μm_eV": 1.45, "onset_above_band_gap_eV": 0.11, "onset_of_direct_absorption_at_10_per_μm_eV": 2.63, "direct_absorption_at_589_nm_per_μm": 5.5, "efficiency_of_an_ideal_solar_cell_0.5_μm_thick_by_direct_absorption_percent": 29.6}, "ground_state": {"method": "r²SCAN+rVV10", "program": "dft", "energy_above_hull_meV_per_atom": 0, "magnetic_order": "none"}, "notes_on_the_results": {"notes": ["Every transition is moved up by 0.43 eV, which without the coupling would make the least direct gap 2.17 eV, as in HSE06. The coupling narrows r²SCAN's least direct gap by 0.83 eV, to 0.92 eV, which the shift makes 1.34 eV. It narrows r²SCAN's band gap by 0.83 eV, and the same change turns the 2.17 eV in HSE06 into 1.34 eV.", "Some polarisation reaches 1 per μm at 1.42 eV, and at 1.61 eV all of them do, a spread of 0.19 eV. By axis, it is first reached at 1.42 eV across c and 1.61 eV along c.", "Up to 8 eV, the mean ε₂, smoothed by 0.1 eV, has peaks of 6.4 at 5.7 eV, 6.9 at 6.4 eV and 6.7 at 7.6 eV.", "Light of 589 nm lies above the direct gap, so the index there is the real part of a complex one, which we haven't tested and which can change fast with the wavelength. The mean index rises by 0.1033 from 656 to 486 nm, for an Abbe number of 16.1, which doesn't count, since the crystal absorbs at or near those wavelengths.", "Sunlight (AM1.5G) offers 34.9 mA/cm² above the band gap of 1.34 eV, of which a film 500 nm thick on a mirror, with no reflection at its front, absorbs 30.8. With only the radiative loss of a perfect absorber with that gap, a film's efficiency would be 29.6%.", "Without the coupling, by the same functional and shift, absorption would reach 1 per μm at 2.25 eV, which is 0.08 eV above its band gap of 2.17 eV; the spread between polarisations would be 0.35 eV; the index at 589 nm would be 2.52; a film's efficiency would be 16.1%.", "HSE06's own gap with the coupling is 1.22 eV, where this spectrum takes 1.34."]}, "run_times": {"this_property": ["r²SCAN single point, 2 runs (6 atoms): 6 s (36 k-points) and 15 s (144 k-points) on 4 vCPUs (Intel Xeon).", "r²SCAN single point with band energies, 2 runs (6 atoms, 36 k-points): 11 s (bands at 10 k-points) and 19 s (bands at 40 k-points) on 4 vCPUs (Intel Xeon).", "HSE06 single point with band energies (6 atoms, 36 k-points, bands at 2 k-points): 17 s on 16 vCPUs (AMD EPYC).", "r²SCAN+SOC single point with band energies (6 atoms, 36 k-points, with a search for the band edges over many further k-points): 62 s on 16 vCPUs (AMD EPYC).", "r²SCAN+SOC single point with independent-particle optics (6 atoms, 200 k-points, 5,400-point k-mesh for the optics, 80 empty bands): 51 min on 16 vCPUs (Intel Xeon).", "r²SCAN single point with independent-particle optics (6 atoms, 200 k-points, 5,400-point k-mesh for the optics, 40 empty bands): 1.7 min on 16 vCPUs (AMD EPYC).", "r²SCAN single point with independent-particle optics (6 atoms, 100 k-points, 40 empty bands, k·p interpolation between the k-points): 4.7 min on 4 vCPUs (Intel Xeon).", "Together these used 15 vCPU-hours."]}}